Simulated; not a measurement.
{"formula": "Zn2SnO4", "space_group": "P4_122", "property": "a dopant's or impurity's charge states, levels and formation energy", "of": {"defect": "interstitial Pd"}, "series": ["Guests between the atoms in Zn2SnO4 (P4_122)", "Pd between the atoms in different crystals"], "results": {"r²SCAN": {"method": {"name": "r²SCAN supercell at one k-point, searched from several starting structures in PBEsol, with more supplied afterwards, corrected for its size, and set against HSE06's band edges, with the energies of the states that are stable or nearly so from a larger supercell of 280 atoms", "program": "VASP 6.6.1 for the supercells and the alignment of the band edges, and our DFT code for the host's permittivities, gap in HSE06 and competing phases, with our own scripts for the search, the relaxations and the size correction", "known_error": "As it's run here, against 10 measured levels of interstitials (all in Si or Ge), this method was 0.08 eV off on average, or 7% of the gap (18% at worst), where guessing mid-gap is 27% off. Any that it didn't find in the gap (2) count as at its edge. That passed our mark. As it's run here, against 33 measured levels of 4d and 5d metals on a site (21 in Si or Ge), this method was 0.18 eV off on average, or 14% of the gap (35% at worst), and mostly too high, where guessing mid-gap is 26% off. Any that it didn't find in the gap (5) count as at its edge. That passed our mark. The tests of the method as it's run here weren't blind: the calculation, and our rules for which values count, were refined after results on those cases had been seen, though nothing was fitted to them. Formation energies were checked only for 8 interstitial 3d metals in Si, and were 0.43 eV (16%) from measured ones on average, and mostly too low.", "formation_energies": "They are VASP's, all lowered by 0.23 eV, which is our DFT code's difference from it on single points at a charge of +3, each with its own elements. That is because VASP's PAW files here are lighter."}, "values": {"host_band_gap_in_HSE06_eV": 3.27, "stable_charges": [4, 3, 2, 1, 0], "further_charges_may_be_stable": true, "transition_levels": [{"charges": "+4/+3", "above_valence_band_eV": 1.3, "below_conduction_band_eV": 1.97}, {"charges": "+3/+2", "above_valence_band_eV": 1.94, "below_conduction_band_eV": 1.33}, {"charges": "+2/+1", "above_valence_band_eV": 1.98, "below_conduction_band_eV": 1.29}, {"charges": "+1/0", "above_valence_band_eV": 2.46, "below_conduction_band_eV": 0.81}], "formation_energy_with_fermi_level_at_valence_band_top_eV": {"+4": -3.9, "+3": -2.59, "+2": -0.65, "+1": 1.33, "0": 3.78}, "formation_energy_with_fermi_level_in_mid_gap_eV": 2.31, "growth_for_these_energies": {"favours_the_defect": "most", "chemical_potentials_from_elements_at_0_K_eV": {"Pd": 0.0}, "in_equilibrium_with": ["elemental Pd"]}, "unpaired_electrons": {"+4": 0, "+3": 1, "+2": null, "+1": 1, "0": 0}, "capture_of_a_carrier": {"charge_before": 2, "captures": "hole", "zero_phonon_line_eV": 1.94, "relaxation_energy_eV": 1.61, "mean_phonon_energy_meV": null, "huang_rhys_factor": null, "classical_barrier_to_nonradiative_capture_eV": null, "emission_peak_if_radiative_eV": null, "emission_width_at_300_K_eV": null}}, "bader_charges": {"method": "Bader's partition of r²SCAN's density in our DFT code, on VASP's structures and spins, in units of e. They are usually much smaller than formal charges.", "by_the_cell's_charge": {"+4": {"guest": 1.48, "nearest_neighbours": [{"element": "O", "count": 6, "mean_charge": -1.13, "in_the_perfect_crystal": -1.3}]}, "+3": {"guest": 1.24, "nearest_neighbours": [{"element": "O", "count": 6, "mean_charge": -1.19, "in_the_perfect_crystal": -1.3}]}, "+2": {"guest": 0.95, "nearest_neighbours": [{"element": "Zn", "count": 2, "mean_charge": 1.32, "in_the_perfect_crystal": 1.35}, {"element": "O", "count": 6, "mean_charge": -1.26, "in_the_perfect_crystal": -1.31}]}, "+1": {"guest": 0.46, "nearest_neighbours": [{"element": "Zn", "count": 1, "mean_charge": 1.21, "in_the_perfect_crystal": 1.35}, {"element": "O", "count": 2, "mean_charge": -1.22, "in_the_perfect_crystal": -1.3}]}, "0": {"guest": 0.04, "nearest_neighbours": [{"element": "Zn", "count": 1, "mean_charge": 1.16, "in_the_perfect_crystal": 1.35}, {"element": "O", "count": 2, "mean_charge": -1.2, "in_the_perfect_crystal": -1.31}]}}}, "second_code": {"method": "Our DFT code repeated the stable states in r²SCAN as single points on VASP's structures and spins, with its own PAW files and its own energies of the elements. It then searched each for a lower electronic state, with the spin free and the atoms held. The structures, the band edges, any change in a larger supercell and any hydrogen-like estimate are taken from the first calculation, so those aren't checked.", "levels_above_valence_band": {"(+4/+3)": {"VASP_eV": 1.3, "dft_eV": 1.35, "difference_as_percent_of_the_gap": 1.3}, "(+3/+2)": {"VASP_eV": 1.94, "dft_eV": 1.95, "difference_as_percent_of_the_gap": 0.3}, "(+2/+1)": {"VASP_eV": 1.98, "dft_eV": 2.04, "difference_as_percent_of_the_gap": 1.7}, "(+1/0)": {"VASP_eV": 2.46, "dft_eV": 2.48, "difference_as_percent_of_the_gap": 0.9}}, "formation_energy_from_the_elements_in_mid_gap": {"VASP_eV": 2.54, "dft_eV": 2.31, "difference_as_percent": -8.9}, "search_by_charge": {"+4": "It found no state more than 0.05 eV lower.", "+3": "It found no state more than 0.05 eV lower.", "+2": "It found no state more than 0.05 eV lower.", "+1": "It found no state more than 0.05 eV lower.", "0": "It found no state more than 0.05 eV lower."}}, "g0w0": {"method": "Our DFT code ran G₀W₀ from r²SCAN, without spin–orbit coupling, on the host's own cell, with a k-mesh of 3×3×2, and on the defect's closed shells, with the supercell's 112 sites and one k-point. A closed shell's quasiparticle gives the level with the atoms held, and our own code corrects that for the cell's size, taking its charge as a point. VASP's energy of the relaxation that follows is added where an electron leaves, and subtracted where one arrives. A level that takes several electrons at once is the mean of its steps. These levels weren't converged in the cell's size or checked against measurements, and a d or f level can depend strongly on the functional from which G₀W₀ starts.", "host's_gap_eV": 3.85, "levels": {"(+4/+3)": {"r²SCAN's_level_as_percent_of_HSE06's_gap": 40, "G₀W₀'s_level_above_its_valence_band_eV": 1.41, "as_percent_of_its_gap": 37, "steps": [{"from_charge": 4, "to_charge": 3, "G₀W₀'s_level_with_the_atoms_held_eV": 2.55, "r²SCAN's_relaxation_energy_eV": 1.08, "change_in_a_larger_supercell_eV": -0.06}]}, "(+1/0)": {"r²SCAN's_level_as_percent_of_HSE06's_gap": 75, "G₀W₀'s_level_above_its_valence_band_eV": 2.83, "as_percent_of_its_gap": 73, "steps": [{"from_charge": 0, "to_charge": 1, "G₀W₀'s_level_with_the_atoms_held_eV": 1.92, "r²SCAN's_relaxation_energy_eV": 0.92, "doubt": "Relaxed from its copy nearest the initial structure, the final state lies 0.05 eV lower in this supercell, so the relaxation energy is unsure by at least that difference.", "change_in_a_larger_supercell_eV": -0.01}]}}}}, "HSE06": {"method": {"name": "HSE06 supercell at one k-point, with the atoms relaxed from where r²SCAN left them after a search in PBEsol, and from the structures that were supplied afterwards, and corrected for its size, with r²SCAN's changes of energy in a larger supercell of 280 atoms", "program": "Our DFT code, after the semilocal runs in VASP 6.6.1, with our own scripts for the search, the relaxations and the size correction", "known_error": "As it's run here, against 9 measured levels of interstitials (all in Si or Ge), this method was 0.13 eV off on average, or 12% of the gap (28% at worst), where guessing mid-gap is 26% off. Any that it didn't find in the gap (2) count as at its edge. That missed our pass mark, since it lacked over a fifth of the levels. It gave no value for 1 more. As it's run here, against 33 measured levels of 4d and 5d metals on a site (21 in Si or Ge), this method was 0.12 eV off on average, or 10% of the gap (32% at worst), and mostly too high, where guessing mid-gap is 26% off. Any that it didn't find in the gap (6) count as at its edge. That passed our mark. The tests of the method as it's run here weren't blind: the calculation, and our rules for which values count, were refined after results on those cases had been seen, though nothing was fitted to them."}, "values": {"host_band_gap_eV": 3.31, "stable_charges": [4, 3, 2, 1, 0], "further_charges_may_be_stable": true, "transition_levels": [{"charges": "+4/+3", "above_valence_band_eV": 1.17, "below_conduction_band_eV": 2.14}, {"charges": "+3/+2", "above_valence_band_eV": 1.85, "below_conduction_band_eV": 1.46}, {"charges": "+2/+1", "above_valence_band_eV": 1.97, "below_conduction_band_eV": 1.34}, {"charges": "+1/0", "above_valence_band_eV": 2.56, "below_conduction_band_eV": 0.75}], "capture_of_a_carrier": {"charge_before": 2, "captures": "hole", "zero_phonon_line_eV": 1.85, "relaxation_energy_eV": 2.06, "mean_phonon_energy_meV": null, "huang_rhys_factor": null, "classical_barrier_to_nonradiative_capture_eV": null, "emission_peak_if_radiative_eV": null, "emission_width_at_300_K_eV": null}}}, "DD-RSH-CAM": {"method": {"name": "DD-RSH-CAM supercell at one k-point, with the atoms relaxed from where r²SCAN left them after a search in PBEsol, and from the structures that were supplied afterwards, and corrected for its size, with r²SCAN's changes of energy in a larger supercell of 280 atoms", "program": "Our DFT code, after the semilocal runs in VASP 6.6.1, with our own scripts for the search, the relaxations and the size correction", "known_error": "As it's run here, against 9 measured levels of interstitials (all in Si or Ge), this method was 0.23 eV off on average, or 20% of the gap (54% at worst), and mostly too high, where guessing mid-gap is 26% off. Any that it didn't find in the gap (2) count as at its edge. That missed our pass mark, since it lacked over a fifth of the levels. It gave no value for 1 more. As it's run here, against 31 measured levels of 4d and 5d metals on a site (21 in Si or Ge), this method was 0.17 eV off on average, or 13% of the gap (32% at worst), and mostly too high, where guessing mid-gap is 25% off. Any that it didn't find in the gap (6) count as at its edge. That passed our mark. It gave no value for 2 more. The tests of the method as it's run here weren't blind: the calculation, and our rules for which values count, were refined after results on those cases had been seen, though nothing was fitted to them."}, "values": {"host_band_gap_eV": 4.78, "stable_charges": [4, 3, 2, 1, 0], "further_charges_may_be_stable": true, "transition_levels": [{"charges": "+4/+3", "above_valence_band_eV": 1.91, "below_conduction_band_eV": 2.87}, {"charges": "+3/+2", "above_valence_band_eV": 2.51, "below_conduction_band_eV": 2.27}, {"charges": "+2/+1", "above_valence_band_eV": 3.3, "below_conduction_band_eV": 1.48}, {"charges": "+1/0", "above_valence_band_eV": 3.84, "below_conduction_band_eV": 0.94}], "capture_of_a_carrier": {"charge_before": 2, "captures": "hole", "zero_phonon_line_eV": 2.51, "relaxation_energy_eV": 2.38, "mean_phonon_energy_meV": null, "huang_rhys_factor": null, "classical_barrier_to_nonradiative_capture_eV": null, "emission_peak_if_radiative_eV": null, "emission_width_at_300_K_eV": null}}}}, "agreement": "The functionals r²SCAN, HSE06 and DD-RSH-CAM agree that this defect can turn positive (a donor level), and that it is stable at a charge of +4, +3, +2, +1 and 0. A level counts here however deep it is, and needn't dope the crystal. Further charges may be stable in each. Of the levels that can be compared, (+2/+1) differs most: r²SCAN, HSE06 and DD-RSH-CAM put it 61%, 60% and 69% of the way up their gaps, and differ by 9% of the gap. These results aren't independent: they share the structures that were supplied, the hybrids otherwise start from r²SCAN's structures and spins, or from each other's, and try no other charge, and r²SCAN takes HSE06's band edges.", "formation_energy_from_the_elements_in_mid_gap": {"about": "The guest comes from its element at 0 K, and any atom that it replaces returns to its own, so no compound limits their chemical potentials. The Fermi level is in the middle of HSE06's gap, and each method has its own lowest charge there. The elements have r²SCAN's structures and magnetic orders in each method, but for weak moments and moves worth under 0.05 eV, and any change that r²SCAN found in a larger supercell is added in each. Unless it's noted otherwise, the r²SCAN and rev-vdW-DF2 values are VASP's, shifted by our DFT code's difference from it on single points in r²SCAN. The HSE06 value comes from the same code and supercells as its levels, with no dispersion forces. The rev-vdW-DF2 value comes from single points in VASP on r²SCAN's structures and spins, at each charge within 0.5 eV of the lowest in r²SCAN. HSE06's and rev-vdW-DF2's formation energies haven't been checked against measurements. HSE06's value rests on elemental Pd, and a hybrid is poorly suited to a metal with partly filled d bands. The shift of VASP's values is 0.23 eV downwards.", "r²SCAN": {"program": "VASP, shifted towards our DFT code", "charge": 3, "energy_eV": 2.31}, "HSE06": {"program": "our DFT code", "charge": 3, "energy_eV": 2.46, "by_charge_with_fermi_level_at_valence_band_top_eV": {"+4": -3.68, "+3": -2.51, "+2": -0.66, "+1": 1.31, "0": 3.87}}, "rev-vdW-DF2": {"program": "VASP, shifted towards our DFT code", "charge": 3, "energy_eV": 2.51}, "agreement": {"on_the_sign": "they agree", "spread_eV": 0.2, "spread_as_percent_of_the_mean_size": 8}}, "explaining_quantities": {"about": "These are for the first supercell, and the charges that came out stable, except those whose energy is only an estimate. Each functional relaxes from the last one's structure, and stops once it's predicted to gain under 8 meV more (16 in r²SCAN, after its first step), so distances may be a few hundredths of an Å off its own minimum, or still the last one's. One k-point can split bonds that should be equal, by as much as 6% for a soft centre in a narrow gap, and so a splitting of that size doesn't show a real distortion. A guest's move off its site may be false too. Orbitals are Kohn–Sham ones at the supercell's one k-point, which misses the band edges, and count from that functional's own valence-band top with no correction for the cell's charge, so they aren't transition levels. The nearest atoms needn't all be bonded.", "host_band_edges_on_r²SCAN's_structure_with_the_mean_potentials_aligned": {"r²SCAN": {"valence_band_top_eV": 0.0, "conduction_band_bottom_eV": 2.01}, "HSE06": {"valence_band_top_eV": -0.96, "conduction_band_bottom_eV": 2.31}}, "host_static_permittivity_in_r²SCAN_principal_values": [10.9, 10.9, 10.9], "r²SCAN": {"moments_and_shares": "within VASP's atomic spheres", "by_charge": {"+4": {"nearest_atoms_Å": {"O": [1.99, 2.01, 2.02, 2.02, 2.03, 2.03]}, "largest_move_of_a_host_atom_Å": 2.96, "the_cell's_moment_μB": 0, "highest_filled_orbital": {"eV": 0.0, "percent_on_the_guest": 0}, "lowest_empty_orbital": {"eV": 1.72, "percent_on_the_guest": 53}}, "+3": {"nearest_atoms_Å": {"O": [2.01, 2.05, 2.06, 2.07, 2.23, 2.25]}, "largest_move_of_a_host_atom_Å": 2.93, "the_cell's_moment_μB": 1, "moment_on_the_guest_μB": 0.6, "highest_filled_orbital": {"eV": 1.06, "percent_on_the_guest": 50}, "lowest_empty_orbital": {"eV": 2.07, "percent_on_the_guest": 56}}, "+2": {"is_settled": false, "nearest_atoms_Å": {"O": [2.13, 2.17, 2.18, 2.27, 2.31, 2.36], "Zn": [2.45, 2.58]}, "largest_move_of_a_host_atom_Å": 1.35, "the_cell's_moment_μB": 2, "moment_on_the_guest_μB": 1.27, "highest_filled_orbital": {"eV": 0.61, "percent_on_the_guest": 41}, "lowest_empty_orbital": {"eV": 1.93, "percent_on_the_guest": 67}}, "+1": {"nearest_atoms_Å": {"O": [2.0, 2.01, 2.49], "Zn": [2.36]}, "largest_move_of_a_host_atom_Å": 0.63, "the_cell's_moment_μB": 1, "moment_on_the_guest_μB": 0.62, "highest_filled_orbital": {"eV": 1.13, "percent_on_the_guest": 52}, "lowest_empty_orbital": {"eV": 2.08, "percent_on_the_guest": 55}}, "0": {"nearest_atoms_Å": {"O": [2.0, 2.02], "Zn": [2.36, 2.51]}, "largest_move_of_a_host_atom_Å": 0.58, "the_cell's_moment_μB": 0, "highest_filled_orbital": {"eV": 1.29, "percent_on_the_guest": 49}, "lowest_empty_orbital": {"eV": 2.82, "percent_on_the_guest": 7}}}}, "HSE06": {"moments_and_shares": "Hirshfeld's and Voronoi's, in our DFT code", "by_charge": {"+4": {"nearest_atoms_Å": {"O": [1.97, 1.99, 2.0, 2.0, 2.01, 2.01]}, "largest_move_of_a_host_atom_Å": 2.97, "the_cell's_moment_μB": 0, "highest_filled_orbital": {"eV": 0.02, "percent_on_the_guest": 0}, "lowest_empty_orbital": {"eV": 3.33, "percent_on_the_guest": 46}}, "+3": {"nearest_atoms_Å": {"O": [2.0, 2.04, 2.05, 2.06, 2.22, 2.24]}, "largest_move_of_a_host_atom_Å": 2.94, "the_cell's_moment_μB": 1, "moment_on_the_guest_μB": 0.61, "highest_filled_orbital": {"eV": 1.05, "percent_on_the_guest": 38}, "lowest_empty_orbital": {"eV": 3.64, "percent_on_the_guest": 49}}, "+2": {"nearest_atoms_Å": {"O": [2.12, 2.15, 2.17, 2.24, 2.3, 2.34], "Zn": [2.45, 2.61]}, "largest_move_of_a_host_atom_Å": 1.36, "the_cell's_moment_μB": 2, "moment_on_the_guest_μB": 1.33, "highest_filled_orbital": {"eV": 0.71, "percent_on_the_guest": 33}, "lowest_empty_orbital": {"eV": 3.54, "percent_on_the_guest": 59}}, "+1": {"nearest_atoms_Å": {"O": [1.99, 1.99, 2.49], "Zn": [2.37]}, "largest_move_of_a_host_atom_Å": 0.64, "the_cell's_moment_μB": 1, "moment_on_the_guest_μB": 0.65, "highest_filled_orbital": {"eV": 1.45, "percent_on_the_guest": 44}, "lowest_empty_orbital": {"eV": 3.63, "percent_on_the_guest": 33}}, "0": {"nearest_atoms_Å": {"O": [1.98, 1.99], "Zn": [2.37, 2.5]}, "largest_move_of_a_host_atom_Å": 0.6, "the_cell's_moment_μB": 0, "highest_filled_orbital": {"eV": 1.86, "percent_on_the_guest": 44}, "lowest_empty_orbital": {"eV": 4.12, "percent_on_the_guest": 3}}}}, "DD-RSH-CAM": {"moments_and_shares": "Hirshfeld's and Voronoi's, in our DFT code", "by_charge": {"+4": {"nearest_atoms_Å": {"O": [1.94, 1.98, 1.98, 1.99, 1.99, 2.0]}, "largest_move_of_a_host_atom_Å": 2.96, "the_cell's_moment_μB": 0, "highest_filled_orbital": {"eV": 0.01, "percent_on_the_guest": 0}, "lowest_empty_orbital": {"eV": 5.14, "percent_on_the_guest": 45}}, "+3": {"nearest_atoms_Å": {"O": [1.98, 2.03, 2.03, 2.04, 2.21, 2.24]}, "largest_move_of_a_host_atom_Å": 2.94, "the_cell's_moment_μB": 1, "moment_on_the_guest_μB": 0.66, "highest_filled_orbital": {"eV": 1.01, "percent_on_the_guest": 32}, "lowest_empty_orbital": {"eV": 5.38, "percent_on_the_guest": 32}}, "+2": {"nearest_atoms_Å": {"O": [2.12, 2.15, 2.18, 2.23, 2.31, 2.32], "Zn": [2.45, 2.62]}, "largest_move_of_a_host_atom_Å": 1.36, "the_cell's_moment_μB": 2, "moment_on_the_guest_μB": 1.43, "highest_filled_orbital": {"eV": 0.52, "percent_on_the_guest": 26}, "lowest_empty_orbital": {"eV": 5.39, "percent_on_the_guest": 15}}, "+1": {"nearest_atoms_Å": {"O": [2.0, 2.0, 2.5], "Zn": [2.38]}, "largest_move_of_a_host_atom_Å": 0.65, "the_cell's_moment_μB": 1, "moment_on_the_guest_μB": 0.73, "highest_filled_orbital": {"eV": 1.53, "percent_on_the_guest": 42}, "lowest_empty_orbital": {"eV": 5.28, "percent_on_the_guest": 14}}, "0": {"nearest_atoms_Å": {"O": [1.98, 1.99], "Zn": [2.37, 2.5]}, "largest_move_of_a_host_atom_Å": 0.62, "the_cell's_moment_μB": 0, "highest_filled_orbital": {"eV": 2.4, "percent_on_the_guest": 48}, "lowest_empty_orbital": {"eV": 5.61, "percent_on_the_guest": 3}}}}}, "structure": {"host": {"relaxed_in": "r²SCAN", "relaxed_by": "our DFT code", "cell": {"a": 6.133, "c": 8.615}, "sites": [["Zn", "4a", 0, 0.225, 0], ["Zn", "4c", 0.2538, 0.2538, 0.375], ["Sn", "4b", 0.5, 0.2339, 0], ["O", "8d", 0.0103, 0.2554, 0.7561], ["O", "8d", 0.2574, 0.4776, 0.9901]], "starting_structure": "a calculated one from the Alexandria database"}, "defect_in_r²SCAN": {"supercell_vectors_Å": [[6.133, 6.133, -8.615], [6.133, -6.133, -8.615], [-6.133, 6.133, -8.615]], "the_16_nearest_atoms_from_the_guest_by_charge_Å": {"+4": [["O", -1.48, -1.32, -0.04], ["O", -0.06, 0.0, 2.01], ["O", 1.46, -1.39, -0.07], ["O", 0.02, -0.01, -2.02], ["O", 1.51, 1.36, -0.08], ["O", -1.5, 1.36, 0.08], ["Zn", -1.42, -1.58, 2.17], ["Sn", -1.46, 1.54, 2.21], ["Sn", 1.46, 1.55, -2.21], ["Zn", 1.5, -1.55, -2.2], ["Zn", -1.51, -1.89, -1.92], ["Sn", 3.1, -0.11, -0.02], ["Sn", -3.15, -0.06, 0.05], ["O", 2.9, 0.04, -2.08], ["O", -2.91, 0.02, 2.08], ["Zn", 1.6, 0.01, 3.23]], "+3": [["O", -1.52, -1.31, -0.03], ["O", 1.54, 1.35, -0.08], ["O", -0.08, 0.02, 2.05], ["O", 0.02, -0.01, -2.07], ["O", 1.61, -1.53, -0.1], ["O", -1.69, 1.49, 0.11], ["Zn", -1.41, -1.57, 2.15], ["Sn", 1.45, 1.54, -2.19], ["Zn", -1.49, -1.88, -1.89], ["Sn", -1.47, 1.55, 2.19], ["Zn", 1.5, -1.56, -2.16], ["Sn", 3.1, -0.14, -0.01], ["Sn", -3.15, -0.03, 0.05], ["Zn", 1.57, 0.01, 3.21], ["O", 2.91, 0.04, -2.08], ["Zn", 1.54, 3.05, 1.1]], "+2, not settled": [["O", 1.25, -1.71, 0.27], ["O", 1.25, 1.78, -0.01], ["O", -0.43, 0.07, -2.14], ["O", -1.68, -1.53, 0.05], ["O", -0.12, 0.03, 2.31], ["O", -1.68, 1.65, 0.08], ["Zn", -2.01, 0.14, 1.39], ["Zn", 1.46, 1.05, -1.86], ["Sn", 1.41, -1.53, 2.33], ["Sn", -0.26, -3.16, 0.15], ["Sn", -1.92, -1.49, -2.06], ["Sn", -0.27, 3.17, 0.13], ["Zn", 1.45, 1.64, 2.33], ["Zn", -1.99, 1.63, -2.08], ["O", -0.42, -2.94, -1.92], ["O", 2.7, 0.05, 2.31]], "+1": [["O", 2.0, -0.12, 0.11], ["O", -2.0, -0.15, -0.08], ["Zn", -0.02, -2.36, 0.03], ["O", -0.05, 1.2, -2.18], ["O", 0.04, 1.19, 2.22], ["Zn", 1.71, 1.44, -1.2], ["Zn", -1.72, 1.42, 1.23], ["Zn", -1.49, -0.41, -2.19], ["Zn", 1.45, -0.4, 2.22], ["O", -0.11, -1.97, -2.04], ["O", 0.09, -1.97, 2.08], ["O", -1.59, 2.89, -0.06], ["O", 1.57, 2.9, 0.1], ["Sn", 3.14, -1.78, 0.02], ["Sn", -3.16, -1.79, 0.02], ["O", 1.67, -3.33, 0.11]], "0": [["O", 1.09, -0.88, 1.43], ["O", -1.12, 0.88, -1.43], ["Zn", -1.0, 1.47, 1.56], ["Zn", 0.81, 0.87, -2.2], ["Zn", 0.67, -2.42, 0.02], ["Sn", -2.39, -0.7, -0.95], ["Sn", 2.21, 0.98, 1.21], ["O", -1.02, -2.27, -1.06], ["O", 2.44, 0.88, -0.91], ["O", -2.6, -0.55, 1.12], ["O", 0.76, 2.46, 1.37], ["O", 2.34, -2.18, -1.05], ["O", 0.7, -0.83, -3.21], ["Zn", -2.32, 2.39, -0.97], ["Sn", 0.57, -0.7, 3.38], ["O", -0.8, 0.82, 3.39]]}}}, "notes": {"on all the methods": ["Charges from +4 to 0 were calculated, in a supercell of 112 atoms whose images lie 12.2 Å apart. There, at one mean-value k-point, away from Γ, VASP relaxed 107 defect structures with PBEsol, and then, with r²SCAN, the best at each charge that the defect held. A relaxation stops, often at its first step in the second functional, once it is predicted to gain under 4 meV more in the first or 8 meV in the second (16 after its first step), and that gain is counted. One that runs out of steps may have up to 50 meV left. The size correction (after Kumagai and Oba) uses a static permittivity of 10.9. Of the structures in PBEsol, 60 began from random places, at charges of +4, +3, +2, +1 and 0, and three of these came to no usable end. Where PBEsol left other forms near the best there, the lowest few were relaxed in r²SCAN too. Last, four in PBEsol began from the best structure of a nearby charge. That stage, with its finds carried to nearby charges, lowered the first supercell's own state by 0.32 eV at +4, 0.15 eV at +3, 0.13 eV at +1 and 0.14 eV at 0. Since the first supercell's size can decide between close structures, three more of them, at charges of +3 and +2, were relaxed in r²SCAN in a larger one too. No clearly lower state came of that. After all that, two more structures were supplied, since other runs of ours suggested a lower state or a further stable charge. At +4 and +3 there were two that we had reached by relaxations, at this charge or others, from a structure that our searches by DFT had found for another guest in this crystal. Each was relaxed in r²SCAN in the first supercell and, if it was sound there, in the larger one, which decides. That lowered r²SCAN's own state by 1.06 eV at +4 and 0.56 eV at +3. Each form that we had reached so was also tried in PBEsol at any nearby charge where it seemed promising, and only the best were supplied.", "No charge more positive than +4 was calculated, though it may reach one, so a level may be missing, and the formation energy too high.", "But for what was supplied, only its likeliest places and some random ones were calculated, so a lower one may have been missed.", "A guest that takes a host atom's site, and leaves that atom between the others, can count as this defect too, but the search often misses such forms. The values aren't compared with those of the two as separate defects, which may cost less.", "At a charge of +4 and +3 it has in effect taken one Zn's site in the first supercell, so the atom without a site is the host's.", "Only the nearest neighbours are listed, so longer bonds may be left out.", "Every value leaves out spin–orbit coupling, which in r²SCAN hardly changes the host's gap.", "The host was relaxed with its symmetry kept. On a coarser k-mesh that both codes took, VASP's gap with the supercell's PAW files differs from our DFT code's in HSE06 by −0.052 eV (−1.6%), and in DD-RSH-CAM by −0.070 eV (−1.5%). The conduction-band bottom is set by our DFT code's gap, so depths below it from VASP's cells would change by as much against VASP's own.", "DD-RSH-CAM's share of exact exchange comes from the electronic permittivity in r²SCAN, and wasn't made self-consistent. Fitted to the screening in the random-phase approximation on r²SCAN's bands, its inverse range is 1.46 Å⁻¹.", "The search can still miss a lower structure. In 91 settled defects of a random sample, twelve further random starting structures at each charge that they held lowered the least energy at some Fermi level by over 0.1 eV in 11, in r²SCAN's first supercell. The median of those falls was 0.4 eV (17% of the gap), and the largest 1.9 eV. Counting unstable charges too, 27 of 424 states fell by over 0.1 eV. This record's values include no such further random structures.", "At a charge of +4, +3, +1 and 0, the stage with random starts replaced the search's earlier state, for a gain of under 0.5 eV. That earlier state may not have gone on to any larger supercell or hybrid, where it could be the lower. ", "To scale any error here, 0.1 eV is 3.1% of this crystal's gap in HSE06. The tests and other runs of ours that the methods' notes cite mostly used earlier builds of the programs."], "on r²SCAN": ["Aligned by the mean electrostatic potential, HSE06's valence-band top lies 0.96 eV below r²SCAN's, and its conduction-band bottom 0.30 eV above r²SCAN's, whose gap is 2.01 eV with the supercell's settings. Unless it is said below, a deep level stays put while those edges move, so its depth changes by that edge's shift.", "With r²SCAN, VASP also relaxed the states that are stable or nearly so in a larger supercell, of 280 atoms whose images lie 16.2 Å apart, and corrected them likewise. That changed their energies by +0.20 eV at +4, +0.15 eV at +3, +0.02 eV at +2, −0.09 eV at +1 and −0.10 eV at 0. The results include those changes, while the structures and the relaxation that follows a capture are the first cell's. Any other charge takes the change of the nearest one that was repeated. Counting from the valence-band top, the first cell alone gave (+4/+3) at 1.36 eV; (+3/+2) at 2.07 eV; (+2/+1) at 2.09 eV; (+1/0) at 2.47 eV. A still larger cell might move (+3/+2), (+2/+1) and the formation energy by up to as much again, either way.", "At a charge of +2, with two unpaired electrons and 63% of the atoms' spin on one Pd, it has 6 O at 2.13 to 2.36 Å and 2 Zn at 2.45 to 2.58 Å, and one Zn atom has moved 1.4 Å away from it. At a charge of +1, with one unpaired electron and 65% of the atoms' spin on one Pd, it has 2 O at 2.00 Å and 1 Zn at 2.36 Å. At a charge of +3, with one unpaired electron and 61% of the atoms' spin on one Pd, it has 6 O at 2.01 to 2.25 Å, and one Zn atom has moved 2.9 Å away from it. At a charge of +4, it has 6 O at 1.99 to 2.03 Å, and one Zn atom has moved 3.0 Å away from it. At a charge of 0, it has 2 O at 2.01 Å and 1 Zn at 2.36 Å.", "At a charge of +2 the defect can capture a hole from the valence-band top, which frees 1.94 eV. The atoms then rearrange, by 42.1 amu^½ Å in mass-weighted distance, and give 1.61 eV to phonons, so the emission peaks at 0.33 eV. Of that relaxation, 0.38 eV is the correction for the cell's size, mostly for the ions' polarisation beyond it. The motion and its forces are only those within the cell. An atom moves by 1.5 Å or more, even to the nearest copy of the final structure. Any error in HSE06's gap passes into these energies. So this capture's relaxation may include a step from one well to another, which one pair of parabolas doesn't describe, and no phonon energy, Huang–Rhys factor, barrier or width is given. With the atoms held, the captured hole's level lies near its band as the supercell's own run has that, which needn't be at the edge from which these energies count. So it may be mixed with that band's states, which would weaken the forces, and the phonons' energy, the Huang–Rhys factor and any emission's width aren't settled. This isn't the light of a transition within Pd's own d or f shells, which wasn't calculated. By these energies so much of what the capture frees goes to phonons that it would hardly give light, so its peak is only for information. The hole is taken from its band's edge, though by this method it first traps itself in this crystal, by 0.42 eV, which would lower the zero-phonon line by as much. In our tests of an earlier version of this method in GaN, emission peaks were 0.15 to 0.9 eV too low, or 4 to 26% of its gap. The guest has a host atom's site at a charge of +3 but not at +2, so the zero-phonon line and any relaxation energy include that rearrangement, which a capture may not bring about.", "Where Pd has a partly filled d or f shell, its levels are less sure, since r²SCAN misplaces such a shell. The spin isn't settled, since in the first supercell, with no unpaired electrons the charge of +2 lies only about 0.05 eV higher than with two. No run was made at a negative charge, since the search stops where PBEsol shows no level of the defect's own for more electrons, so such a state isn't ruled out.", "With the Fermi level less than 0.97 eV above the valence-band top its energy is below zero, so it would form until it had pushed the Fermi level back.", "The size correction reaches 2.7 eV in the first supercell, so the energy at a charge of +4 and +3 is less sure. The charge +2 is stable by only 0.02 eV, which is within this method's error, so it may not be stable at all. HSE06 often makes so wide a gap too narrow, by a few tenths of an eV or, in the widest, by over 2 eV, so levels may lie further from one edge or both than is given, and one just inside the true gap may be missed. The edges' error also passes into the formation energies of charged states, and of those with a shallow or localised carrier.", "The chemical potentials rest on energies at 0 K in r²SCAN, by our DFT code, of the elements, the host and any competing phases, each relaxed within its symmetry and searched for lower magnetic states in small cells. Those phases were picked from lists of known and predicted crystals by earlier calculations and learned potentials' estimates, so one may have been missed. Unmeasured cells that seem to be only the host with a little of the guest weren't counted."], "on HSE06": ["Our DFT code then relaxed the perfect cell and eight of the defect's structures in HSE06, on the same lattice. The perfect cell's atoms moved by up to 0.02 Å, which gained 0.13 eV, and the defect's structures were given the same moves beforehand. The valence-band top and the gap of 3.31 eV are HSE06's by our DFT code for the crystal's own cell, whose atoms were relaxed likewise, but on a k-mesh and with its symmetry kept. That widened the gap by 0.04 eV.", "At each structure's end our DFT code searched for a lower electronic state, with the net spin free. The atoms were held in that search, so it can miss a state that is lower only once they have moved. For the states that count it found none more than 0.03 eV lower.", "Last, this hybrid relaxed the defect straight from each supplied structure. At +4 and +3 that gave the state that counts, whose gain on relaxing is from there.", "With r²SCAN, VASP also relaxed the states that are stable or nearly so in a larger supercell, of 280 atoms whose images lie 16.2 Å apart, and corrected them likewise. That changed their energies by +0.20 eV at +4, +0.15 eV at +3, +0.02 eV at +2, −0.09 eV at +1 and −0.10 eV at 0. HSE06 wasn't run in that cell, and its energies at those charges are given the same changes. A still larger cell might move a level by up to as much again, either way. Any other charge takes the change of the nearest one that was repeated.", "As the Fermi level rises through the gap, the defect's charge goes from +4 to +3, then +2, then +1, then 0. (+4/+3) lies 1.17 eV above the valence-band top and 2.14 eV below the conduction-band bottom. (+3/+2) lies 1.85 eV above the valence-band top and 1.46 eV below the conduction-band bottom. (+2/+1) lies 1.97 eV above the valence-band top and 1.34 eV below the conduction-band bottom. (+1/0) lies 2.56 eV above the valence-band top and 0.75 eV below the conduction-band bottom. No negative state was found to be stable in the gap.", "Counting from the valence-band top, the study from r²SCAN's energies, in HSE06's gap of 3.27 eV on r²SCAN's structure, has (+4/+3) at 1.30 eV; (+3/+2) at 1.94 eV; (+2/+1) at 1.98 eV; (+1/0) at 2.46 eV.", "At a charge of +2, with two unpaired electrons and 66% of the atoms' spin on one Pd, it has 6 O at 2.12 to 2.34 Å and 1 Zn at 2.45 Å, and one Zn atom has moved 1.4 Å away from it. At a charge of +3, with one unpaired electron and 60% of the atoms' spin on one Pd, it has 6 O at 2.00 to 2.24 Å, and one Zn atom has moved 2.9 Å away from it. At a charge of +1, with one unpaired electron and 65% of the atoms' spin on one Pd, it has 2 O at 1.99 Å and 1 Zn at 2.37 Å. At a charge of +4, it has 6 O at 1.97 to 2.01 Å, and one Zn atom has moved 3.0 Å away from it. At a charge of 0, it has 2 O at 1.99 Å and 1 Zn at 2.37 Å.", "The defect's own relaxation in HSE06 gained 0.07 eV at +4, 0.05 eV at +3, 0.04 eV at +2, 0.04 eV at +1 and 0.05 eV at 0.", "At a charge of +2 the defect can capture a hole from the valence-band top, which frees 1.85 eV. The atoms then rearrange, by 42.1 amu^½ Å in mass-weighted distance, and give 2.06 eV to phonons, which is more than that, so it gives off no light. Of that relaxation, 0.45 eV is the correction for the cell's size, mostly for the ions' polarisation beyond it. The motion and its forces are only those within the cell. An atom moves by 1.5 Å or more, even to the nearest copy of the final structure. Any error in HSE06's gap passes into these energies. So this capture's relaxation may include a step from one well to another, which one pair of parabolas doesn't describe, and no phonon energy, Huang–Rhys factor, barrier or width is given. This isn't the light of a transition within Pd's own d or f shells, which wasn't calculated. This hybrid's light, as it's calculated here, wasn't checked against measurement. The guest has a host atom's site at a charge of +3 but not at +2, so the zero-phonon line and any relaxation energy include that rearrangement, which a capture may not bring about.", "Where Pd has a partly filled d or f shell, its levels are less sure, since its starting structures and spins come mostly from semilocal functionals, and a hybrid too can misplace such a shell. No run was made at a negative charge, since the search stops where PBEsol shows no level of the defect's own for more electrons, so such a state isn't ruled out.", "The charge +2 is stable by only 0.06 eV, which is within this method's error, so it may not be stable at all. HSE06 often makes so wide a gap too narrow, by a few tenths of an eV or, in the widest, by over 2 eV, so levels may lie further from one edge or both than is given, and one just inside the true gap may be missed."], "on DD-RSH-CAM": ["Our DFT code then relaxed the perfect cell and eight of the defect's structures in DD-RSH-CAM, on the same lattice. The perfect cell's atoms moved by up to 0.04 Å, which gained 0.55 eV, and the defect's structures were given the same moves beforehand. The valence-band top and the gap of 4.78 eV are DD-RSH-CAM's by our DFT code for the crystal's own cell, whose atoms were relaxed likewise, but on a k-mesh and with its symmetry kept. That widened the gap by 0.08 eV. DD-RSH-CAM's share of exact exchange falls from 100% at short range to 24% at long range, which is the inverse of the crystal's electronic permittivity, and is half way between at 0.3 Å.", "At each structure's end our DFT code searched for a lower electronic state, with the net spin free. The atoms were held in that search, so it can miss a state that is lower only once they have moved. For the states that count it found none more than 0.03 eV lower.", "Last, this hybrid relaxed the defect straight from each supplied structure. At +4 and +3 that gave the state that counts, whose gain on relaxing is from there.", "With r²SCAN, VASP also relaxed the states that are stable or nearly so in a larger supercell, of 280 atoms whose images lie 16.2 Å apart, and corrected them likewise. That changed their energies by +0.20 eV at +4, +0.15 eV at +3, +0.02 eV at +2, −0.09 eV at +1 and −0.10 eV at 0. DD-RSH-CAM wasn't run in that cell, and its energies at those charges are given the same changes. A still larger cell might move a level by up to as much again, either way. Any other charge takes the change of the nearest one that was repeated.", "As the Fermi level rises through the gap, the defect's charge goes from +4 to +3, then +2, then +1, then 0. (+4/+3) lies 1.91 eV above the valence-band top and 2.87 eV below the conduction-band bottom. (+3/+2) lies 2.51 eV above the valence-band top and 2.27 eV below the conduction-band bottom. (+2/+1) lies 3.30 eV above the valence-band top and 1.48 eV below the conduction-band bottom. (+1/0) lies 3.84 eV above the valence-band top and 0.94 eV below the conduction-band bottom. No negative state was found to be stable in the gap.", "Counting from the valence-band top, the study from r²SCAN's energies, in HSE06's gap of 3.3 eV, has (+4/+3) at 1.30 eV; (+3/+2) at 1.94 eV; (+2/+1) at 1.98 eV; (+1/0) at 2.46 eV. That puts (+4/+3) 1.97 eV, (+3/+2) 1.33 eV, (+2/+1) 1.29 eV and (+1/0) 0.82 eV below HSE06's conduction-band bottom.", "At a charge of +2, with two unpaired electrons and 70% of the atoms' spin on one Pd, it has 6 O at 2.12 to 2.32 Å and 1 Zn at 2.45 Å, and one Zn atom has moved 1.4 Å away from it. At a charge of +3, with one unpaired electron and 65% of the atoms' spin on one Pd, it has 6 O at 1.98 to 2.24 Å, and one Zn atom has moved 2.9 Å away from it. At a charge of +1, with one unpaired electron and 72% of the atoms' spin on one Pd, it has 2 O at 2.00 Å and 1 Zn at 2.38 Å. At a charge of +4, it has 6 O at 1.94 to 2.00 Å, and one Zn atom has moved 3.0 Å away from it. At a charge of 0, it has 2 O at 1.98 Å and 1 Zn at 2.37 Å.", "The defect's own relaxation in DD-RSH-CAM gained 0.17 eV at +4, 0.12 eV at +3, 0.09 eV at +2, 0.07 eV at +1 and 0.09 eV at 0.", "At a charge of +2 the defect can capture a hole from the valence-band top, which frees 2.51 eV. The atoms then rearrange, by 42.0 amu^½ Å in mass-weighted distance, and give 2.38 eV to phonons, so the emission peaks at 0.13 eV. Of that relaxation, 0.51 eV is the correction for the cell's size, mostly for the ions' polarisation beyond it. The motion and its forces are only those within the cell. An atom moves by 1.5 Å or more, even to the nearest copy of the final structure. Any error in DD-RSH-CAM's gap passes into these energies. So this capture's relaxation may include a step from one well to another, which one pair of parabolas doesn't describe, and no phonon energy, Huang–Rhys factor, barrier or width is given. This isn't the light of a transition within Pd's own d or f shells, which wasn't calculated. By these energies so much of what the capture frees goes to phonons that it would hardly give light, so its peak is only for information. This hybrid's light, as it's calculated here, wasn't checked against measurement. The guest has a host atom's site at a charge of +3 but not at +2, so the zero-phonon line and any relaxation energy include that rearrangement, which a capture may not bring about.", "Where Pd has a partly filled d or f shell, its levels are less sure, since its starting structures and spins come mostly from semilocal functionals, and a hybrid too can misplace such a shell. No run was made at a negative charge, since the search stops where PBEsol shows no level of the defect's own for more electrons, so such a state isn't ruled out.", "In our tests on oxides of Zn, Cd or main-group metals, DD-RSH-CAM's gap was usually wider than the measured one, in nine of them by 0.7 eV on average. So this gap may be too wide, and levels may lie nearer one edge or both than is given."]}, "run_times": ["HSE06 single point, with a search for lower states, in our DFT code, 2 runs (112 to 113 atoms): 18 to 24 s each on one H100.", "HSE06 relaxation, with a search for lower states, in our DFT code (112 atoms): 21 s on one H200.", "HSE06 band edges of the host in our DFT code (28 atoms): 30 s on 16 vCPUs (AMD EPYC).", "HSE06 relaxation of the host's own cell in our DFT code (28 atoms): 87 s on 8 vCPUs (AMD EPYC).", "HSE06 band edges of the host in our DFT code (28 atoms): 61 s on 8 vCPUs (AMD EPYC).", "HSE06 relaxation, with a search for lower states, in our DFT code, 6 runs (113 atoms): 600 to 3,340 s each on 16 vCPUs (AMD EPYC, Intel Xeon).", "DD-RSH-CAM single point, with a search for lower states, in our DFT code (112 atoms): 419 s on 16 vCPUs (AMD EPYC).", "DD-RSH-CAM relaxation, with a search for lower states, in our DFT code, 7 runs (112 to 113 atoms): 544 to 4,563 s each on 16 vCPUs (AMD EPYC, Intel Xeon).", "DD-RSH-CAM band edges of the host in our DFT code (28 atoms): 41 s on 16 vCPUs (AMD EPYC).", "DD-RSH-CAM relaxation of the host's own cell in our DFT code (28 atoms): 169 s on 8 vCPUs (Intel Xeon).", "DD-RSH-CAM band edges of the host in our DFT code (28 atoms): 123 s on 8 vCPUs (AMD EPYC).", "HSE06 relaxation, with a search for lower states, in our DFT code, 3 runs (113 atoms): 26 to 36 s each on one H100.", "DD-RSH-CAM relaxation, with a search for lower states, in our DFT code, 3 runs (113 atoms): 47 to 59 s each on one H100.", "DD-RSH-CAM single point, with a search for lower states, in our DFT code (113 atoms): 38 s on one H100.", "HSE06 single point of a reference in our DFT code (1 atoms): 21 s on 8 vCPUs (AMD EPYC).", "r²SCAN single point, with a search for lower states, in our DFT code, 6 runs (112 to 113 atoms): 63 to 145 s each on 16 vCPUs (AMD EPYC, AMD EPYC 9755, Intel Xeon, Intel Xeon 6975P-C).", "r²SCAN single point of a reference in our DFT code (1 atoms): 3 s on 8 vCPUs (AMD EPYC).", "G₀W₀ of the host in our DFT code (28 atoms): 31 s on 16 vCPUs (AMD EPYC).", "G₀W₀ of a doped supercell in our DFT code, 2 runs (113 atoms): 142 to 151 s each on 16 vCPUs (Intel Xeon, Intel Xeon 6975P-C)."]}